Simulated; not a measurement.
{"formula": "BiSb3Te6", "space_group": "R-3m", "property": "band gap", "method": {"name": "HSE06, without phonons or spin–orbit coupling, but for the values that name the coupling", "program": "dft", "known_error": "In our tests on 56 compounds of Tl, Pb or Bi, HSE06 without spin–orbit coupling missed the measured gap by 0.5 eV on average, and was usually too wide."}, "notes": ["The change that spin–orbit coupling makes to the gap is from HSE06 made self-consistent with it.", "The gap with the coupling is the one to compare with measurement.", "In our tests on 16 gaps under 4 eV, HSE06 with the coupling was 0.2 eV narrower than measured on average, and it can be 1 eV narrower in an ionic crystal.", "The remaining notes are on the crystal's structure and ground state.", "The ground state's band edges weren't searched for again with spin–orbit coupling, so its gap with that may be too wide. The ground state's two gaps alone don't show whether spin–orbit coupling has inverted the bands."], "caution": "Some of these results are doubtful; see the notes after them.", "structure": {"cell": {"a": 8.628, "c": 31.106}, "sites": [["Bi", "6c", 0, 0, 0.3984], ["Sb", "18h", 0.1659, 0.8341, 0.9363], ["Te", "3a", 0, 0, 0], ["Te", "6c", 0, 0, 0.2162], ["Te", "9e", 0.5, 0, 0], ["Te", "18h", 0.1621, 0.8379, 0.1192]], "relaxed_in": "r²SCAN+rVV10", "starting_structure": "an ordered model of a disordered alloy, made by putting other elements into a structure from the Materials Project or the Crystallography Open Database and relaxing it with the learned potential PET-OMat"}, "values": {"band_gap_eV": 0.52, "gap_type": "direct", "valence_top_at": "Γ", "conduction_bottom_at": "Γ", "least_direct_gap_eV": 0.52, "band_gap_with_spin_orbit_eV": 0.1, "least_direct_gap_with_spin_orbit_eV": 0.1}, "measured": ["Measured on Bi(SbTe2)3 (alloy, R-3m): band gap 0.17 eV (FTIR absorption edge)."], "ground_state": {"method": "r²SCAN+rVV10", "program": "dft", "energy_above_hull_meV_per_atom": 0, "band_gap_eV": 0.37, "band_gap_with_spin_orbit_eV": 0.17, "magnetic_order": "none"}, "notes_on_the_results": {"notes": ["In so narrow a gap the coupling may have inverted the bands, which this calculation doesn't check."]}, "run_times": {"this_property": ["HSE06 single point with band energies (20 atoms, 25 k-points, bands at 6 k-points): 67 s on 32 vCPUs (Intel Xeon).", "HSE06 single point with band energies (20 atoms, 16 k-points, bands at 5 k-points): 72 s on 16 vCPUs (AMD EPYC).", "HSE06+SOC single point with band energies, 6 runs (20 atoms, 16 k-points): from 15 min (bands at 2 k-points) to 51 min (bands at 6 k-points) on 8 vCPUs, summing to 3.6 h.", "Together these used 30 vCPU-hours."]}}